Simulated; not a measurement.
{"formula": "Hf5Sn3", "space_group": "P6_3/mcm", "property": "Mössbauer parameters", "of": {"nucleus": "119Sn"}, "method": {"name": "r²SCAN", "program": "dft", "known_error": "In our tests its isomer shifts missed 27 measured ones by 0.12 mm/s on average, and its splittings were typically a quarter off, and too large for tin(II)."}, "notes": ["The parameters are for atoms at rest. Velocities are for the γ ray of 23.87 keV. The splitting has the sign of eQVzz, for the excited level's tabulated quadrupole moment Q of −132 mb (Stone, IAEA, INDC(NDS)-0833, 2021).", "The isomer shift is against CaSnO₃ or SnO₂, from the density at the nucleus by a straight line that is fitted to the measured shifts of 27 sites. How well it ranks similar crystals hasn't been tested.", "Spin–orbit coupling is left out, which can move the gradients at and beside Hf and Sn. In our tests it moved some heavy elements' by next to nothing, and Bi's in Bi₂Se₃ by over half.", "Where the asymmetry is near 1, the signs and Vzz's axis say little."], "values": {"sites": {"Sn": {"isomer_shift_mm_per_s": 1.58, "quadrupole_splitting_mm_per_s": -0.97, "Vzz_1e21_V_per_m2": 10.4, "asymmetry": 0.92, "Vzz_axis": "along c"}}}, "structure": {"cell": {"a": 8.407, "c": 5.705}, "sites": [["Hf", "4d", "1/3", "2/3", 0], ["Hf", "6g", 0.2456, 0, 0.25], ["Sn", "6g", 0.6075, 0, 0.25]], "relaxed_in": "r²SCAN", "starting_structure": "a measured one from the Crystallography Open Database"}, "ground_state": {"method": "r²SCAN", "program": "dft", "energy_above_hull_meV_per_atom": 0, "magnetic_order": "none"}, "notes_on_the_results": {"notes": ["By Löwdin's projections, Sn's valence shell holds 1.24 s and 3.14 p electrons, of which the p orbital along the axis of Vzz holds 0.98 electrons, and the two across it 1.08 each on average. These counts move charge from anions to cations, so they compare only between sites with like neighbours, and to about 0.03 electron. In our tests an imbalance of under 0.2 electron followed the gradient poorly. In a few test crystals an s electron was worth about +3.6 mm/s of shift, and a p electron −0.4."]}, "run_times": {"this_property": ["r²SCAN single point with electric field gradients (16 atoms, 704 k-points): 23 s on 16 vCPUs (AMD EPYC).", "r²SCAN single point with electric field gradients (16 atoms, 324 k-points): 37 s on 4 vCPUs (AMD EPYC).", "r²SCAN single point (16 atoms, 324 k-points): 49 s on 4 vCPUs (AMD EPYC).", "Together these used 12 vCPU-minutes."]}}